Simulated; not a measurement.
{"formula": "Nb5Si2P", "space_group": "I4/mcm", "property": "Bader charges", "method": {"name": "r²SCAN, with Bader's analysis of the density", "program": "our DFT code", "known_error": "In our tests on over 100 crystals, our DFT code's and VASP's mean charges of an element differed by 0.01 e in the median, and by about 0.3 e at most, in perchlorates, where our DFT code's match a calculation with all the electrons."}, "notes": ["A Bader charge is not an oxidation state: in a salt it's usually smaller, and in an alloy it also counts how the atoms share the space.", "Our own script averages the atoms' charges, and gives any maximum of the density on a bond between two like atoms of a non-metal or metalloid to those atoms.", "Electrons between the atoms, as in an electride, count as an atom's unless the density has a maximum there."], "structure": {"cell": {"a": 6.537, "c": 11.849}, "sites": [["Nb", "4c", 0, 0, 0], ["Nb", "16l", 0.1664, 0.6664, 0.1498], ["Si", "8h", 0.371, 0.871, 0], ["P", "4a", 0, 0, 0.25]], "relaxed_in": "r²SCAN", "starting_structure": "a calculated one from the Alexandria database"}, "values": {"mean_charges_e": {"Nb": 0.79, "Si": -1.18, "P": -1.58}, "mean_basin_volumes_Å3": {"Nb": 15.1, "Si": 16.0, "P": 19.1}}, "ground_state": {"method": "r²SCAN", "program": "our DFT code", "energy_above_hull_meV_per_atom": 49, "magnetic_order": "none"}, "run_times": {"this_property": ["Our DFT code, r²SCAN single point with Bader charges (16 atoms, 432 k-points): 13 s on 16 vCPUs (AMD EPYC)."]}}